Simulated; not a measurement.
{"material": "amorphous Al₂SiO₅", "defect": "Cu in place of Al", "method": "These results are calculated by density functional theory, in the hybrid HSE06 unless a key names another functional. The film is modelled by 6 periodic cells, with no surface, which were chosen from 8 for a low energy, a wide gap and few dangling bonds. First the learned potential PET-MAD-S 1.6 quenched them from the melt at about 70 K/ps, with springs to keep hot anions from pairing. r²SCAN then aged each by keeping whichever of over 100 local disturbances lowered it, and r²SCAN+rVV10 relaxed it to zero stress. Plain r²SCAN then relaxed its atoms once more. Each site is a random Al atom of a cell. The film only relaxes about the defect, and isn't melted or annealed with it, so an impurity that was there during growth may be bonded otherwise. Our plane-wave PAW DFT code relaxed each charge at fixed volume and spin, first in r²SCAN (500 eV) from distorted starts and from the neighbouring charges' structures, and then in HSE06 (450 eV) from the best of those, at the k-point (¼, ¼, ¼), with Γ too for the band edges. Spin–orbit coupling and zero-point motion are left out. Charged cells have Kumagai and Oba's correction, and vertical levels that of Gake et al., both in our own code, with the film's dielectric constants from perturbation theory in r²SCAN, at Γ in one to three of its cells.", "known_error": "In our tests, mostly on vacancies, H and main-group guests in oxides and nitrides, a site's thermodynamic level in HSE06 moved by 0.05 eV in VASP at the same structures (root mean square), by 0.2 in a cell four times as large, and by 0.2 with 60% more starts, which moved a mean of six sites by 0.1. Most hardly moved, and a few by 1 eV or more. Those starts moved HSE06's vertical levels by 0.4 eV, and formation energies in both HSE06 and r²SCAN by 0.2, apart from two sites in Si₃N₄. Where we compared them, HSE06's gaps of such cells lay from about 1.5 eV under measured ones (SiO₂ and AlN) to about 1 over (Nb₂O₅), so whether a level near an edge is in a real film's gap isn't settled.", "check_against_measurements": "In HSE06, eleven vertical levels in amorphous oxides were 0.9 eV from measured absorption, photoemission and detrapping energies (root mean square), which misses our bar of 0.6, though an absorption also has the attraction that these leave out. The error in a change was 1.2 eV, against 2.1 for predicting none. HSE06's thermodynamic levels in two silicate glasses failed against redox potentials in melts: under 80% of pairs were in order, and changes were worse than predicting none. A melt compensates each charge and these cells don't, and the errors follow the defect's charge, by about 1 eV for each unit.", "warnings": ["Some of these results are doubtful; see the notes after them."], "definitions": "A level is the Fermi level at which two relaxed charges are equal in energy, whatever barrier lies between them. A vertical level keeps the atoms of its first charge, and has no attraction between electron and hole. Each method's edges are its own highest filled and lowest empty levels of the same cell with nothing added. They can be tail states, and they and the film's own traps can lie on the miscoordinated atoms that a fast quench leaves. U is the level at which a charge gains an electron less that at which it loses one. It is given only at sites where every carrier is on or beside the defect, and the spin on the Cu changes in both steps with no bond between anions made or broken, so its mean needn't be the difference of the mean levels. A carrier counts as spread if under about half of it lies in a sphere of 15 atoms' volume. So small a cell can't hold a shallow, hydrogen-like state. A state with no unpaired electron is spin-restricted. Each method has its own state of each charge, which is the lowest that it found, except that one with a spread carrier has to be 0.7 eV lower to count, and one with a carrier trapped elsewhere 0.5 eV. Charges that weren't tried can be lower, as the film itself can trap further carriers. A bond is any contact within 0.45 Å of the covalent radii's sum that no third atom bridges at over 80°. Formation energies have the Fermi level at the method's own valence edge, and exchange atoms with fcc Cu and fcc Al. They leave out what the glass itself gained, where undoing the defect shows a gain. If the Cu held all the change, its formal valence would be the charge plus 3. An atom's spin or share is that in its Voronoi cell.", "charges_tried": ["+1", "0", "−1", "−2"], "site": "6 of 6", "place_angstrom": [10.2, 5.68, 7.86], "bonds_of_the_Al_that_was_there_in_r2scan": "O at 1.77, O at 1.79, O at 1.85, O at 1.90, O at 2.00 Å", "the_host_cells_atoms_by_number_of_bonds_in_r2scan": {"Al": {"4": 16, "5": 12}, "O": {"2": 30, "3": 40}, "Si": {"4": 14}}, "structure_before_relaxing_made_from_the_r2scan_host": {"lattice_angstrom": [[10.756, -0.027, -0.294], [-0.025, 11.6, -0.233], [-0.302, -0.238, 11.063]], "positions_angstrom": {"Al1": [3.7, 5.44, 9.63], "Al2": [6.23, 11.25, 5.33], "Al3": [1.6, 9.46, 2.93], "Al4": [1.47, 8.46, 7.43], "Al5": [0.37, 2.88, 9.09], "Al6": [8.28, 5.24, 5.98], "Al7": [6.31, 8.05, 1.37], "Al8": [2.16, 4.86, 0.36], "Al9": [10.16, 1.67, 4.22], "Al10": [3.55, 9.55, 9.63], "Al11": [0.6, 6.33, 2.18], "Al12": [4.52, 2.44, 5.74], "Al13": [3.62, 1.54, 2.77], "Al14": [4.08, 5.71, 5.46], "Al15": [8.96, 6.62, -0.29], "Al16": [0.92, 7.25, 9.82], "Al17": [1.61, 6.89, 4.69], "Al18": [8.89, 1.44, 1.36], "Al19": [6.4, 11.24, 2.11], "Al20": [2.3, 0.08, 4.79], "Al21": [10.54, 3.34, 0.12], "Al22": [7.59, 9.15, 4.2], "Al23": [10.59, 11.25, 8.12], "Al24": [3.98, 10.25, 1.8], "Al25": [8.38, 6.52, 2.61], "Al26": [1.57, 1.5, 6.78], "Al27": [7.94, 3.71, 8.82], "O28": [10.15, 5.16, 5.93], "O29": [2.06, 5.95, 10.19], "O30": [6.15, 1.55, 5.4], "O31": [7.86, 4.78, 10.47], "O32": [4.34, 1.95, 10.14], "O33": [0.55, 1.34, 8.21], "O34": [8.7, 1.38, 5.02], "O35": [0.85, 1.13, 5.23], "O36": [7.33, 5.46, 1.78], "O37": [0.73, 4.38, 8.18], "O38": [0.91, 10.24, 4.43], "O39": [10.05, 0.82, 2.66], "O40": [5.68, 9.67, 1.6], "O41": [4.01, 2.84, 1.74], "O42": [4.5, 1.97, 7.45], "O43": [2.85, 10.75, 3.15], "O44": [10.93, 9.98, 6.81], "O45": [7.53, 3.79, 5.47], "O46": [6.48, 8.93, 5.52], "O47": [2.91, 9.05, 6.61], "O48": [7.57, 0.45, 1.4], "O49": [0.72, 5.58, 3.87], "O50": [8.55, 4.98, 7.77], "O51": [9.98, 6.33, 9.64], "O52": [4.97, 8.73, 10.13], "O53": [4.62, 10.82, 5.7], "O54": [7.49, 8.03, 2.77], "O55": [8.89, 5.62, 3.96], "O56": [4.78, 0.3, 2.25], "O57": [3.07, 10.34, 0.15], "O58": [0.81, 10.67, 1.45], "O59": [1.17, 3.09, 10.63], "O60": [0.91, 8.56, 0.13], "O61": [3.37, 6.75, 4.04], "O62": [2.13, 3.08, 6.52], "O63": [3.39, 4.72, 8.12], "O64": [10.51, 1.47, 0.44], "O65": [7.72, 6.84, 6.01], "O66": [2.46, 0.01, 6.62], "O67": [9.64, 6.78, 1.37], "O68": [3.65, 4.31, 11.01], "O69": [7.4, 7.72, -0.21], "O70": [4.5, 4.09, 5.25], "O71": [9.25, 9.3, 4.67], "O72": [5.19, 6.23, 9.57], "O73": [7.98, 2.1, 7.43], "O74": [9.51, 3.05, 9.51], "O75": [3.52, 1.48, 4.55], "O76": [1.89, 1.41, 2.39], "O77": [8.84, 3.21, 1.08], "O78": [2.42, 6.11, 1.73], "O79": [3.88, 10.71, 8.41], "O80": [5.09, 6.79, 6.32], "O81": [6.61, 7.99, 8.13], "O82": [2.16, 8.56, 9.12], "O83": [0.73, 8.02, 5.75], "O84": [0.52, 7.11, 8.06], "O85": [2.28, 5.75, 6.07], "O86": [10.27, 3.33, 3.86], "O87": [9.01, 0.02, 8.82], "O88": [6.41, 0.77, 9.01], "O89": [6.9, 10.75, 3.74], "O90": [5.02, 6.96, 1.79], "O91": [0.49, 4.81, 1.18], "O92": [7.39, 11.21, 6.59], "O93": [6.25, 3.36, 8.94], "O94": [0.96, 7.85, 3.17], "O95": [6.31, 3.35, 0.64], "O96": [0.62, 10.74, 9.84], "O97": [3.12, 8.65, 2.15], "Si98": [3.58, 10.49, 6.85], "Si99": [-0.05, 9.46, 5.51], "Si100": [6.43, 7.64, 6.51], "Si101": [3.56, 7.09, 2.4], "Si102": [1.43, 10.06, -0.04], "Si103": [7.59, 4.28, 0.76], "Si104": [5.33, 2.02, 8.82], "Si105": [2.13, 4.52, 7.2], "Si106": [0.58, 0.71, 1.92], "Si107": [10.25, 4.82, 4.34], "Si108": [7.6, 2.24, 5.79], "Si109": [7.7, 0.53, 8.07], "Si110": [5.96, 7.61, 9.55], "Si111": [4.73, 3.16, 0.37], "Cu112": [10.2, 5.68, 7.86]}}, "gap_in_hse06_ev": 5.57, "gap_in_r2scan_ev": 4.43, "levels": [{"charges": "+1/0", "above_valence_edge_in_hse06_ev": 0.6, "below_conduction_edge_in_hse06_ev": 4.97, "above_valence_edge_in_r2scan_ev": -0.21, "notes_on_hse06": ["Here a carrier lies mainly on the film's atoms beyond the defect's first neighbours at charge +1, in a trap that the film has anyway or that the defect made."]}, {"charges": "0/−1", "above_valence_edge_in_hse06_ev": 0.86, "below_conduction_edge_in_hse06_ev": 4.71, "above_valence_edge_in_r2scan_ev": 0.64}, {"charges": "−1/−2", "above_valence_edge_in_hse06_ev": 4.06, "below_conduction_edge_in_hse06_ev": 1.51, "above_valence_edge_in_r2scan_ev": 3.12}], "vertical_levels": [{"from_charge": "0", "to_charge": "−1", "above_valence_edge_in_hse06_ev": 2.44, "below_conduction_edge_in_hse06_ev": 3.13}, {"from_charge": "−1", "to_charge": "−2", "above_valence_edge_in_hse06_ev": 5.63, "below_conduction_edge_in_hse06_ev": -0.06, "notes_on_hse06": ["Here it lies within the conduction band."]}, {"from_charge": "−2", "to_charge": "−1", "above_valence_edge_in_hse06_ev": 2.37, "below_conduction_edge_in_hse06_ev": 3.2}], "u_by_charge_in_hse06_ev": {"−1": 3.19}, "states_in_hse06": [{"charge": "+1", "unpaired_electrons": 1, "carriers": "some trapped elsewhere in the film", "lowest_of_the_charges_tried_at_fermi_levels": "below 0.60 eV", "formation_energy_in_r2scan_ev": 7.06, "correction_included_in_hse06_ev": 0.36, "bonds_of_the_added_Cu": "O at 1.81, O at 1.81, O at 1.82, O at 1.91 Å", "atoms_with_most_spin": [{"atom": "O70", "spin": 0.9, "from_the_added_atom_angstrom": 6.1, "bonds": "Al at 1.83, Al at 1.90 Å"}], "other_minima": [{"uncorrected_energy_over_this_in_hse06_ev": 0.53, "unpaired_electrons": 3}, {"uncorrected_energy_over_this_in_hse06_ev": 0.57, "unpaired_electrons": 3}], "unpaired_electrons_tried_in_either_method": [1, 3], "starts": {"HSE06": 6, "r²SCAN": 22}, "largest_force_ev_per_angstrom": 0.031, "relaxed_positions_of_atoms_that_moved_over_0.15_angstrom": {"Al2": [6.21, 11.43, 5.3], "Al4": [1.39, 8.6, 7.45], "Al6": [8.49, 5.09, 6.0], "Al7": [6.33, 8.0, 1.52], "Al12": [4.36, 2.36, 5.85], "Al14": [4.17, 5.9, 5.53], "Al15": [8.85, 6.64, -0.1], "Al20": [2.18, 0.22, 4.59], "O28": [10.1, 4.35, 5.75], "O34": [8.56, 1.69, 4.86], "O35": [0.76, 1.29, 5.24], "O37": [0.99, 4.19, 8.04], "O39": [9.98, 0.69, 2.7], "O41": [3.8, 2.81, 1.66], "O44": [10.99, 10.1, 6.73], "O45": [7.24, 3.96, 5.58], "O46": [6.76, 8.71, 5.62], "O50": [8.39, 5.02, 7.84], "O51": [9.82, 6.46, 9.75], "O52": [5.07, 8.96, 9.92], "O53": [4.77, 10.73, 5.83], "O55": [8.94, 5.64, 4.11], "O62": [2.56, 3.03, 6.39], "O63": [3.59, 4.84, 8.02], "O65": [8.36, 6.87, 6.41], "O66": [2.52, 0.11, 6.41], "O69": [7.34, 7.74, -0.07], "O72": [5.06, 6.38, 9.73], "O76": [1.83, 1.22, 2.69], "O79": [3.62, 10.81, 8.36], "O80": [5.59, 6.51, 6.25], "O81": [6.82, 7.79, 8.27], "O82": [2.21, 8.43, 9.06], "O84": [0.08, 7.6, 8.24], "O86": [10.22, 3.28, 3.31], "O92": [7.49, 11.3, 6.43], "O93": [6.32, 3.26, 9.15], "O95": [6.18, 3.46, 0.84], "Si100": [6.79, 7.51, 6.65], "Si105": [2.3, 4.46, 7.17], "Si107": [10.23, 4.61, 4.18], "Si108": [7.48, 2.4, 5.78], "Cu112": [9.33, 6.56, 8.02]}}, {"charge": "0", "unpaired_electrons": 0, "carriers": "on or beside the defect", "lowest_of_the_charges_tried_at_fermi_levels": "above 0.60 eV and below 0.86 eV", "formation_energy_in_r2scan_ev": 6.85, "bonds_of_the_added_Cu": "O at 1.81, O at 1.81, O at 1.82, O at 1.90 Å", "other_minima": [{"uncorrected_energy_over_this_in_hse06_ev": 0.17, "unpaired_electrons": 0}, {"uncorrected_energy_over_this_in_hse06_ev": 0.26, "unpaired_electrons": 2, "carriers": "some trapped elsewhere in the film"}], "unpaired_electrons_tried_in_either_method": [0, 2], "starts": {"HSE06": 3, "r²SCAN": 25}, "largest_force_ev_per_angstrom": 0.01, "relaxed_positions_of_atoms_that_moved_over_0.15_angstrom": {"Al2": [6.16, 11.46, 5.29], "Al4": [1.37, 8.59, 7.44], "Al6": [8.54, 5.09, 6.0], "Al7": [6.31, 8.0, 1.52], "Al12": [4.34, 2.53, 5.77], "Al15": [8.84, 6.63, -0.09], "Al20": [2.2, 0.2, 4.61], "O28": [10.16, 4.38, 5.74], "O34": [8.59, 1.62, 4.88], "O37": [0.95, 4.25, 8.09], "O39": [9.98, 0.68, 2.69], "O41": [3.8, 2.78, 1.62], "O44": [10.97, 10.09, 6.72], "O45": [7.36, 3.94, 5.54], "O46": [6.76, 8.69, 5.63], "O50": [8.41, 5.0, 7.84], "O51": [9.81, 6.46, 9.76], "O52": [5.06, 8.94, 9.93], "O53": [4.75, 10.7, 5.81], "O55": [8.97, 5.65, 4.1], "O62": [2.45, 3.02, 6.44], "O63": [3.54, 4.8, 8.04], "O65": [8.34, 6.86, 6.42], "O66": [2.49, 0.07, 6.43], "O69": [7.32, 7.73, -0.07], "O72": [5.04, 6.37, 9.74], "O76": [1.83, 1.24, 2.65], "O79": [3.64, 10.79, 8.36], "O80": [5.54, 6.51, 6.27], "O81": [6.82, 7.77, 8.27], "O84": [0.05, 7.63, 8.25], "O86": [10.21, 3.27, 3.32], "O92": [7.43, 11.28, 6.43], "O93": [6.3, 3.29, 9.1], "O95": [6.17, 3.45, 0.79], "Si100": [6.76, 7.47, 6.64], "Si107": [10.26, 4.61, 4.17], "Si108": [7.49, 2.38, 5.75], "Cu112": [9.32, 6.56, 8.02]}}, {"charge": "−1", "unpaired_electrons": 1, "carriers": "on or beside the defect", "lowest_of_the_charges_tried_at_fermi_levels": "above 0.86 eV and below 4.06 eV", "formation_energy_in_r2scan_ev": 7.48, "correction_included_in_hse06_ev": 0.14, "bonds_of_the_added_Cu": "O at 1.90, O at 1.92, O at 1.98, O at 2.01 Å", "atoms_with_most_spin": [{"atom": "Cu112", "spin": 0.74}], "other_minima": [{"uncorrected_energy_over_this_in_hse06_ev": 0.12, "unpaired_electrons": 1}], "unpaired_electrons_tried_in_either_method": [1], "starts": {"HSE06": 2, "r²SCAN": 22}, "largest_force_ev_per_angstrom": 0.023, "relaxed_positions_of_atoms_that_moved_over_0.15_angstrom": {"Al2": [6.17, 11.45, 5.25], "Al4": [1.43, 8.7, 7.57], "Al6": [8.53, 5.05, 6.02], "Al7": [6.3, 8.0, 1.57], "Al9": [10.11, 1.72, 4.09], "Al10": [3.74, 9.91, 9.59], "Al12": [4.35, 2.55, 5.73], "Al15": [8.77, 6.63, -0.04], "Al16": [0.61, 7.08, 9.94], "Al20": [2.19, 0.18, 4.62], "Al25": [8.4, 6.51, 2.78], "O28": [10.17, 4.32, 5.73], "O29": [1.9, 5.92, 10.18], "O30": [6.07, 1.65, 5.29], "O34": [8.59, 1.6, 4.81], "O35": [0.77, 1.26, 5.23], "O37": [0.94, 4.28, 8.11], "O39": [10.01, 0.64, 2.66], "O41": [3.79, 2.77, 1.6], "O42": [4.65, 2.05, 7.42], "O43": [2.92, 10.64, 3.22], "O44": [10.99, 10.12, 6.77], "O45": [7.37, 3.92, 5.46], "O46": [6.67, 8.72, 5.65], "O47": [2.94, 9.14, 6.78], "O51": [9.69, 6.55, 9.84], "O52": [5.24, 9.15, 9.88], "O54": [7.49, 8.0, 2.93], "O55": [9.0, 5.61, 4.08], "O57": [3.2, 10.47, 0.14], "O62": [2.45, 3.04, 6.47], "O63": [3.53, 4.83, 8.08], "O65": [8.2, 6.8, 6.3], "O66": [2.47, 0.09, 6.46], "O67": [9.63, 6.81, 1.53], "O69": [7.27, 7.72, -0.04], "O70": [4.47, 4.13, 5.08], "O72": [4.87, 6.59, 9.78], "O76": [1.83, 1.21, 2.61], "O77": [8.75, 3.11, 1.02], "O79": [3.87, 11.05, 8.32], "O80": [5.43, 6.54, 6.27], "O81": [6.78, 7.71, 8.26], "O82": [2.2, 9.02, 9.26], "O84": [0.33, 7.54, 8.29], "O86": [10.27, 3.25, 3.29], "O90": [5.02, 6.89, 1.93], "O92": [7.39, 11.25, 6.43], "O93": [6.32, 3.31, 9.09], "O95": [6.18, 3.42, 0.8], "Si100": [6.7, 7.45, 6.61], "Si102": [1.67, 9.92, -0.38], "Si106": [0.57, 0.53, 1.94], "Si107": [10.29, 4.58, 4.17], "Si108": [7.5, 2.37, 5.69], "Si110": [5.93, 7.74, 9.64], "Cu112": [9.32, 6.62, 7.96]}}, {"charge": "−2", "unpaired_electrons": 0, "carriers": "on or beside the defect", "lowest_of_the_charges_tried_at_fermi_levels": "above 4.06 eV", "formation_energy_in_r2scan_ev": 10.61, "correction_included_in_hse06_ev": 0.82, "bonds_of_the_added_Cu": "O at 1.90, O at 1.92, O at 2.23 Å", "unpaired_electrons_tried_in_either_method": [0, 2], "starts": {"HSE06": 2, "r²SCAN": 15}, "largest_force_ev_per_angstrom": 0.035, "relaxed_positions_of_atoms_that_moved_over_0.15_angstrom": {"Al1": [3.58, 5.52, 9.65], "Al2": [6.2, 11.43, 5.21], "Al4": [1.56, 8.69, 7.51], "Al6": [8.5, 5.06, 5.97], "Al7": [6.3, 7.97, 1.57], "Al9": [10.12, 1.71, 4.07], "Al10": [3.91, 10.0, 9.54], "Al12": [4.38, 2.54, 5.69], "Al15": [8.82, 6.68, -0.02], "Al16": [0.65, 7.07, 9.96], "Al20": [2.2, 0.16, 4.65], "Al22": [7.6, 9.12, 4.38], "Al25": [8.37, 6.46, 2.83], "Al27": [8.02, 3.89, 8.94], "O28": [10.16, 4.19, 5.7], "O29": [1.91, 5.88, 10.21], "O30": [6.09, 1.62, 5.23], "O34": [8.59, 1.55, 4.76], "O36": [7.38, 5.37, 1.93], "O37": [0.95, 4.25, 8.1], "O39": [10.0, 0.64, 2.65], "O41": [3.84, 2.72, 1.57], "O42": [4.73, 2.09, 7.37], "O44": [11.03, 10.09, 6.78], "O45": [7.38, 3.89, 5.39], "O46": [6.55, 8.8, 5.7], "O47": [3.0, 9.17, 6.67], "O51": [9.77, 6.63, 9.97], "O52": [5.37, 9.19, 9.87], "O53": [4.66, 10.84, 5.55], "O54": [7.46, 7.96, 2.96], "O55": [9.07, 5.55, 4.07], "O57": [3.3, 10.51, 0.1], "O60": [1.24, 8.59, 0.03], "O62": [2.48, 3.04, 6.47], "O63": [3.52, 4.83, 8.1], "O65": [7.82, 6.68, 5.94], "O66": [2.48, 0.11, 6.48], "O67": [9.6, 6.78, 1.59], "O69": [7.27, 7.71, -0.03], "O70": [4.48, 4.14, 5.05], "O72": [4.82, 6.65, 9.83], "O73": [7.97, 2.09, 7.23], "O76": [1.82, 1.25, 2.51], "O79": [4.05, 11.06, 8.22], "O81": [6.75, 7.64, 8.22], "O82": [2.38, 9.15, 9.14], "O84": [0.63, 7.46, 8.28], "O86": [10.32, 3.22, 3.24], "O87": [9.05, 0.05, 8.64], "O90": [5.0, 6.89, 1.92], "O93": [6.37, 3.39, 9.04], "O95": [6.21, 3.41, 0.75], "Si98": [3.64, 10.64, 6.73], "Si100": [6.55, 7.43, 6.56], "Si102": [1.84, 9.94, -0.55], "Si104": [5.47, 2.07, 8.78], "Si106": [0.55, 0.51, 1.92], "Si107": [10.33, 4.52, 4.16], "Si108": [7.52, 2.35, 5.64], "Si109": [7.74, 0.58, 7.91], "Cu112": [9.82, 6.35, 7.76]}}], "notes_on_the_results": {"warnings": ["HSE06 often shares a hole between two O in silica, as at five of our six sites of Al there, where spin resonance finds it on one."]}}